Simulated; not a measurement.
{"formula": "Sc3GaO6", "space_group": "R-3", "property": "surface energy and band edges", "of": {"face": "(1 4 -5 0)", "termination": "O, with Sc3O5 at 0.20 Å beneath it as cut"}, "method": {"name": "r²SCAN on a slab, with HSE06 for the band edges that are marked so", "program": "dft", "known_error": "In our tests on ten faces, ionisation energies were on average 0.4 eV off in HSE06 and 0.8 in r²SCAN, and up to 1.1 and 1.7 too low (MgO), and seven faces' affinities 0.3 and 0.4 eV off on average, and up to 0.9 and 1.2; the surface energy is untested."}, "notes": ["The band edges are the crystal's own, and leave out the face's states in the gap.", "The cut breaks 14.6 Sc–O (2.09 to 2.18 Å) and 5.8 Ga–O (1.97 to 2.00 Å) bonds per nm², for the two new faces together.", "The slab is bare and stoichiometric. A learned potential (PET-OMat) chose its cut and starting positions, from which r²SCAN relaxed it, with its middle held. A reconstruction may have been missed.", "The remaining notes are on the crystal's structure and ground state.", "The gap in r²SCAN is typically 20 to 30% too narrow, by our tests."], "caution": "The crystal's structure or ground state is in some doubt; see the notes after the results.", "structure": {"cell": {"a": 8.773, "c": 10.228}, "sites": [["Sc", "18f", 0.0421, 0.2673, 0.2057], ["Ga", "3a", 0, 0, 0], ["Ga", "3b", 0, 0, 0.5], ["O", "18f", 0.0253, 0.2077, 0.4006], ["O", "18f", 0.0272, 0.1867, 0.8791]], "relaxed_in": "r²SCAN", "starting_structure": "a calculated one from the Alexandria database", "slab": {"atoms": 220, "thickness_A": 18.2, "surface_cell": {"a": 10.23, "b": 13.83, "gamma": 75.7}}}, "values": {"surface_energy_J_per_m2": 1.73, "ionisation_energy_eV": 6.33, "electron_affinity_eV": 1.37, "ionisation_energy_hse06_eV": 7.03, "electron_affinity_hse06_eV": 0.77, "gap_at_face_eV": 3.14, "filled_surface_states_above_valence_top_eV": 0.93, "empty_surface_states_below_conduction_bottom_eV": 0.89, "tensile_surface_stress_averaged_over_directions_N_per_m": 0.1, "outer_atoms_move_out_from_slab_middle_A": {"O": -0.06}}, "ground_state": {"method": "r²SCAN", "program": "dft", "energy_above_hull_meV_per_atom": 11, "magnetic_order": "none"}, "notes_on_the_results": {"notes": ["The remaining notes are on the crystal's structure and ground state.", "Learned potentials relaxed some other structures of this formula and put them higher, and DFT didn't calculate them, so one may still be lower."]}, "run_times": {"this_property": ["The learned potential PET-OMat, first guess at the structure, which DFT may not use (20 atoms): 10 s on 4 vCPUs (AMD EPYC).", "The learned potential PET-OMat, screening and relaxations of candidate slabs, 5 runs: from 10 s (at most 128 atoms) to 5.6 min (at most 128 atoms, 13 faces) on 16 vCPUs, summing to 12 min.", "r²SCAN relaxation in a fixed cell, 6 runs (cell with vacuum): from 41 s (120 atoms, 3 k-points, 6 steps) to 4.0 min (220 atoms, 4 k-points, 5 steps) on 16 vCPUs (AMD EPYC), summing to 10 min.", "r²SCAN single point (120 atoms, 8 k-points, cell with vacuum): 4 s on one H100 GPU.", "r²SCAN single point, 3 runs (20 atoms): from 10 s (4×4×4 k-mesh) to 26 s (104 k-points) on 4 vCPUs, summing to 56 s.", "r²SCAN single point, 13 runs: from 11 s (40 atoms, 36 k-points) to 3.1 min (60 atoms, 81 k-points, cell with vacuum) on 16 vCPUs (AMD EPYC), summing to 17 min.", "r²SCAN single point with band energies, 3 runs (cell with vacuum): from 3.6 min (120 atoms, 9 k-points, bands at 20 k-points) to 5.8 min (220 atoms, 4 k-points, bands at 14 k-points) on 16 vCPUs (AMD EPYC), summing to 14 min.", "r²SCAN single point with band energies, 2 runs (20 atoms, bands at 1 k-point): 8 s (3×3×3 k-mesh) and 9 s (32 k-points) on 4 vCPUs (AMD EPYC).", "HSE06 single point with band energies (20 atoms, 3×3×3 k-mesh, bands at 4 k-points): 18 s on 16 vCPUs (AMD EPYC).", "HSE06 single point, 2 runs (2 k-points, cell with vacuum): 36 min (140 atoms) and 93 min (120 atoms) on 32 vCPUs (AMD EPYC).", "HSE06 single point (80 atoms, 4 k-points, cell with vacuum): 75 min on 16 vCPUs (AMD EPYC).", "Together these used 104 vCPU-hours and 4 s of an H100.", "These runs were for 4 cuts of its faces together."]}}